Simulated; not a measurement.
{"formula": "RaSr2Te3", "space_group": "P-3m1", "property": "electric field gradients and quadrupole couplings", "method": {"name": "r²SCAN+rVV10", "program": "dft", "known_error": "In our tests on 74 crystals, 83 quadrupole couplings of various elements lay typically 10% from the measured ones, and within 25% four times in five, though small ones can be far off."}, "notes": ["The gradients are for atoms at rest. Vzz is the tensor's principal value of largest size. A coupling is the size of eQVzz/h, for the isotope's tabulated quadrupole moment Q (Stone, IAEA, INDC(NDS)-0833, 2021). A site's number counts its element's sites in the structure's order.", "Spin–orbit coupling is left out, which can move the gradients at and beside Te. In our tests it moved some heavy elements' by next to nothing, and Bi's in Bi₂Se₃ by over half.", "We haven't compared a gradient at Ra with measurement, so the known error doesn't cover it.", "The remaining notes are on the crystal's structure and ground state.", "Nearly all the compounds of Ra from which the hull is built are copies of like elements' compounds, so a missing competing phase is likelier than usual.", "The gap in r²SCAN+rVV10 is typically 20 to 30% too narrow, by our tests.", "With spin–orbit coupling a gap in r²SCAN+rVV10 is usually too narrow, so it needn't be nearer the real one than the gap without."], "values": {"sites": {"Ra": {"Vzz_1e21_V_per_m2": -6.81, "asymmetry": 0.0}, "Sr": {"Vzz_1e21_V_per_m2": 0.55, "asymmetry": 0.0, "Vzz_axis": "along c", "isotope": "87Sr", "quadrupole_coupling_size_MHz": 4.02, "highest_NQR_line_MHz": 0.67}, "Te1": {"Vzz_1e21_V_per_m2": -2.65, "asymmetry": 0.0}, "Te2": {"Vzz_1e21_V_per_m2": 1.02, "asymmetry": 0.0}}}, "structure": {"cell": {"a": 4.835, "c": 11.899}, "sites": [["Ra", "1a", 0, 0, 0], ["Sr", "2d", "1/3", "2/3", 0.342], ["Te", "1b", 0, 0, 0.5], ["Te", "2d", "1/3", "2/3", 0.8152]], "relaxed_in": "r²SCAN+rVV10", "starting_structure": "a guess, made by putting other elements into another crystal's structure, with its cell estimated from like compounds, by learned potentials and a fit to DFT's volumes"}, "ground_state": {"method": "r²SCAN+rVV10", "program": "dft", "energy_above_hull_meV_per_atom": 15, "magnetic_order": "none"}, "run_times": {"this_property": ["r²SCAN+rVV10 single point with electric field gradients (6 atoms, 243 k-points): 22 s on 4 vCPUs (Intel Xeon)."]}}